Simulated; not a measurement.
{"formula": "HgCd2SeS2", "space_group": "Cmc2_1", "property": "point defect", "of": {"defect": "Se vacancy"}, "method": {"name": "HSE06 supercell at one k-point, with the atoms held where r²SCAN+rVV10 left them after a search in PBEsol, and corrected for its size", "program": "VASP 6.6.1, with our DFT code for the band gap and the permittivities, and pydefect 0.10.1 for the correction", "known_error": "Seven anion vacancies' levels were 0.5 eV from measured ones on average."}, "notes": ["Charges from +2 to 0 were calculated, in a supercell of 48 atoms whose images lie 10.0 Å apart. There, at one mean-value k-point, away from Γ, VASP relaxed eight defect structures with PBEsol, and then, with r²SCAN+rVV10, the best at each charge that the defect held. A relaxation stops, often at its first step in the second functional, once it is predicted to gain under 4 meV more in the first or 8 meV in the second, and that gain is counted. One that runs out of steps may have up to 50 meV left. The size correction (after Kumagai and Oba) uses a static permittivity of 11.2 to 13.3 by axis.", "Only the nearest neighbours are listed, so longer bonds may be left out.", "The remaining notes are on the crystal's structure and ground state.", "Without spin–orbit coupling, a narrow gap in r²SCAN+rVV10 of a compound of Sb, Te, Hg or Tl can be too wide as well as too narrow."], "caution": "Some of these results are doubtful; see the notes after them.", "structure": {"cell": {"a": 12.623, "b": 7.278, "c": 6.87}, "sites": [["Hg", "4a", 0, 0.1774, 0], ["Cd", "8b", 0.1722, 0.3383, 0.4831], ["Se", "4a", 0, 0.1718, 0.6115], ["S", "8b", 0.1696, 0.3363, 0.114]], "relaxed_in": "r²SCAN+rVV10", "starting_structure": "a calculated one from the Alexandria database"}, "values": {"host_band_gap_eV": 1.39, "stable_charges": [2, 0], "further_charges_may_be_stable": true, "transition_levels": [{"charges": "+2/0", "above_valence_band_eV": 1.01, "below_conduction_band_eV": 0.38}]}, "ground_state": {"method": "r²SCAN+rVV10", "program": "our DFT code", "energy_above_hull_meV_per_atom": 29, "magnetic_order": "none"}, "notes_on_the_results": {"notes": ["VASP then ran HSE06 on two of the defect's structures and on the perfect cell, with the atoms held. Those are the states that were stable in r²SCAN or might become so, and the hybrid hasn't tested any other charge. The valence-band top is the perfect cell's highest level, moved by r²SCAN's step from its k-point to the true top, and the gap of 1.4 eV is HSE06's by our DFT code. These values leave out spin–orbit coupling, which narrows the ground state's gap by 0.03 eV.", "As the Fermi level rises through the gap, the defect's charge goes from +2 to 0. (+2/0) lies 1.01 eV above the valence-band top and 0.38 eV below the conduction-band bottom. It takes more than one electron at once (negative U), and there the charge +1 lies 0.33 eV higher by a hydrogen-like estimate. No negative state was found to be stable in the gap.", "Counting from the valence-band top, the study from r²SCAN+rVV10's energies, in the same gap, has (+2/0) at 0.72 eV.", "At a charge of +2, its 2 nearest Cd (at first 2.64 Å away) move about 0.55 Å outwards, and its 2 nearest Hg (at first 2.66 Å away) move about 0.6 Å outwards. At a charge of 0, one Hg atom nearby moves 1.6 Å towards the site, and then has 2 Cd at 2.98 to 3.19 Å, 1 Se at 3.12 Å, 2 S at 3.19 Å and 1 Hg at 3.60 Å.", "No run was made at a negative charge, since the search stops where PBEsol shows no level of the defect's own for more electrons, so such a state isn't ruled out."]}, "run_times": {"this_property": ["Our DFT code, r²SCAN single point, 2 runs (12 atoms): 14 s (36 k-points) and 27 s (120 k-points) on 4 vCPUs (AMD EPYC).", "Our DFT code, r²SCAN single point with band energies (12 atoms, 72 k-points, bands at 84 k-points): 18 s on 16 vCPUs (AMD EPYC).", "Our DFT code, r²SCAN single point with band energies (12 atoms, 72 k-points, bands at 4 k-points): 24 s on 4 vCPUs (AMD EPYC).", "Our DFT code, HSE06 single point (12 atoms, 60 k-points): 1.8 min on 16 vCPUs (AMD EPYC).", "Our DFT code, r²SCAN single point with band energies (12 atoms, 64 k-points, bands at 4 k-points): 17 s on 4 vCPUs (AMD EPYC).", "Our DFT code, r²SCAN DFPT Γ-point phonons, permittivity and Born charges with their ground state (12 atoms, 72 k-points, further k-points of its own for the field's response): 1.8 min on 16 vCPUs (AMD EPYC).", "pydefect, finite-size charge corrections, 8 runs: 2 to 3 s each on 4 vCPUs, summing to 17 s.", "Its runs, timed or not, include those on the perfect crystal, and the semilocal search for the defect's structures."]}}